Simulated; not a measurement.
{"formula": "ZnCo2O4", "space_group": "Fd-3m", "property": "the electronic and static permittivities, Born charges and optical vibrations at Γ", "method": {"name": "the dielectric response, starting from the crystal as relaxed in HSEsol", "program": "our DFT code", "run_in": "HSEsol", "as_run": ["Our DFT code calculated the response to a field and the vibrations at Γ by perturbation theory in HSEsol, for the relaxed crystal. The force constants come from a coarser k-mesh than usual, and are corrected by the change that r²SCAN shows between the two."], "by_quantity": ["birefringence: HSEsol, of the electrons alone, at long wavelengths; in size", "refractive index: HSEsol, of the electrons alone, at long wavelengths"], "in_general": "Perturbation theory gives the electronic permittivity and, except in most magnets, the Born charges. Where it can't take the ground state's functional, another stands in. Harmonic vibrations give the ions' part. Against measurements, r²SCAN's electronic permittivity was typically 5% off (HSE06's 2%), at worst 31% high or 66% low, and the top frequency 3%. Across 120 crystals, r²SCAN's static permittivity was typically 4% off below 20, and 21% above. Our DFT code gives the electrons' response and force constants. A repeat uses VASP. Our own scripts take slopes where runs give only forces or Berry phases, impose symmetry and sum rules, find the modes, and apply Gonze and Lee's formulas."}, "notes": ["Our DFT code calculated the response to a field and the vibrations at Γ by perturbation theory in HSEsol, for the relaxed crystal. The force constants come from a coarser k-mesh than usual, and are corrected by the change that r²SCAN shows between the two."], "structure": {"origin_choice": 2, "cell": {"a": 7.978}, "sites": [["Zn", "8a", 0.125, 0.125, 0.125], ["Co", "16d", 0.5, 0.5, 0.5], ["O", "32e", 0.2646, 0.2646, 0.2646]], "relaxed_in": "HSEsol", "starting_structure": "a calculated one from the Materials Project"}, "values": {"electronic_permittivity": 5.3, "static_permittivity": 8.2, "refractive_index": 2.302, "birefringence": 0, "lowest_optical_vibration_at_Γ_in_cm⁻¹": 194, "highest_vibration_at_Γ_without_the_longitudinal_shift_in_cm⁻¹": 767, "highest_vibration_at_Γ_with_the_longitudinal_shift_in_cm⁻¹": 767}, "notes_on_the_results": {"notes": ["Electronic permittivity ε∞, with the ions held: 5.30. Well below the gap and above the vibrations, the mean gives a refractive index of 2.302.", "Born charges in e, as means over directions: Zn +2.26, Co +2.42 (principal values +1.73, +1.73 and +3.79), O −1.77.", "Static permittivity, with the ions free and the cell held: 8.24. Of the 2.95 that the ions add to the mean, 1.54 comes from the vibration at 608 cm⁻¹ (kinetic energy 71% O and 29% Co), 0.79 from that at 213 cm⁻¹ (64% Zn, 25% Co and 11% O) and 0.42 from that at 709 cm⁻¹ (82% O and 16% Co). The polar vibrations' mean frequency, weighted by what each adds and taken over inverse squares, is 353 cm⁻¹.", "Optical vibrations at Γ, without the longitudinal shift, in cm⁻¹: 194 (×3), 213* (×3), 259 (×3), 395 (×2), 414* (×3), 507 (×3), 509, 543 (×2), 559 (×2), 565 (×3), 571 (×3), 608* (×3), 674 (×3), 709* (×3), 735, 767. Those marked * are infrared-active. The lowest one's kinetic energy is 95% Zn, and the highest one's 100% O. With the field that a long polar wave brings, the polar vibrations reach 766 cm⁻¹ at most, so the highest frequency is still the 767 of one that isn't polar."]}, "run_times": {"this_calculation": ["Our DFT code, HSEsol DFPT Γ-point phonons with their ground state (14 atoms, 4×4×4 k-mesh): 3.9 min on 16 vCPUs (AMD EPYC).", "Our DFT code, r²SCAN DFPT Γ-point phonons with their ground state (14 atoms, 4×4×4 k-mesh): 26 s on 4 vCPUs (AMD EPYC).", "Our DFT code, r²SCAN DFPT Γ-point phonons with their ground state (14 atoms, 5×5×5 k-mesh): 18 s on 16 vCPUs (AMD EPYC).", "Our DFT code, HSEsol single point (14 atoms, 4×4×4 k-mesh): 16 s on 16 vCPUs (AMD EPYC).", "Our DFT code, HSEsol DFPT permittivity and Born charges with their ground state (14 atoms, 4×4×4 k-mesh): 86 s on 16 vCPUs (AMD EPYC).", "Together these used 97 vCPU-minutes."]}}